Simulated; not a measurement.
{"formula": "Rb2MnU2Se6", "space_group": "C2/m", "property": "orbital make-up of the electronic states", "method": {"name": "r²SCAN+rVV10, with Löwdin's projections of the states", "program": "our DFT code", "known_error": "In our tests on 61 crystals, our DFT code and VASP agreed within 0.05 eV on a centre and 1 point on a share nine times in ten, but another choice of orbitals often changes a share by 10 to 60% of itself, and typically moves a centre by 0.1 eV, or by 0.3 for an early metal's d and 0.7 for a metal's p."}, "notes": ["Our DFT code projects the states on free atoms' orbitals, made orthogonal by Löwdin's method, and our own script averages over energy, so counts and shares are approximate.", "A shell's centre is the mean energy of the middle 80% of its filled states, over all its element's atoms, and its marks are the means around their 10% and 90% points. Its count includes its share of the bonds, so a formally empty shell has one too.", "Energies are from the Fermi level, and states are counted down to −12 eV, or −17 for Rb 4p, U 6d and Se 4p. A shell may have gaps between its marks, so its centre is a mean and needn't be a level. Weight in a distant band can pull a mark far out, and the centre too.", "In reality the 5f states of U are much changed by spin–orbit coupling and by correlation, which are left out, so their figures are only a rough guide.", "Densities of states are of both spins, and are converged to about 5%, except beside narrow peaks and in dips. Those at the Fermi level are averaged over about 0.1 eV, so beside a steep edge they take in its tail.", "The empty d shell of Rb isn't projected on, though those of Ca, Sr and Ba are. So the other atoms' figures take in part of that weight, and can read up to about a fifth higher than they would beside one of those three.", "The rest of the states lies in shells that aren't named, such as most elements' outer s, or in no orbital, as between the atoms. Most metals' empty p shells aren't projected on, so their neighbours' counts and shares take in part of that weight.", "The d shell of U is wide enough to take in part of the neighbours' states, so its weight in the filled states and at the Fermi level can be too high.", "These states are calculated without spin–orbit coupling, which would split Rb 4p and Se 4p.", "The remaining notes are on the crystal's structure and ground state.", "A partly filled 5f shell has several states in r²SCAN, and a calculation can end in one that is up to 0.1 eV per atom above the lowest, with another gap and another ranking of the magnetic orders.", "The ground state's moments on uranium are the spins alone, without the orbital moments that spin–orbit coupling brings. The real moments on uranium, and their order, may be quite different, or they may vanish.", "r²SCAN puts the filled 5f levels of uranium too high and the empty ones too low, which can close a gap, and then makes its magnetic order unreliable.", "Without a U, r²SCAN+rVV10 can turn an insulating sulfide or selenide with moments into a metal, as r²SCAN did GaV₄S₈ in our tests, though most such metals had no gap in HSE06 either.", "r²SCAN+rVV10 can give a metal moments that are too large, or that the real one lacks, and can choose the wrong order."], "caution": "The crystal's structure or ground state is in some doubt; see the notes after the results.", "values": {"filled_shells": {"Rb 4p": {"electrons_per_atom": 6.0, "centre_eV": -11.78, "lower_mark_eV": -12.2, "upper_mark_eV": -11.6}, "Mn 3d": {"electrons_per_atom": 5.3, "centre_eV": -3.67, "lower_mark_eV": -4.3, "upper_mark_eV": -1.9}, "U 6d": {"electrons_per_atom": 2.4, "centre_eV": null, "lower_mark_eV": null, "upper_mark_eV": -2.1}, "U 5f": {"electrons_per_atom": 2.9, "centre_eV": -1.06, "lower_mark_eV": -2.5, "upper_mark_eV": -0.3}, "Se 4p": {"electrons_per_atom": 4.7, "centre_eV": -2.87, "lower_mark_eV": -4.2, "upper_mark_eV": -1.8}}, "states_at_the_fermi_level_per_eV_per_atom": 0.24, "mean_states_per_eV_per_atom_in_ranges_from_the_fermi_level": {"−1.5 to 0 eV": 0.36, "−0.3 to 0 eV": 0.23, "0 to 0.3 eV": 0.24, "0 to 1.5 eV": 0.76}, "shares_at_the_fermi_level_percent": {"U 5f": 80, "Se 4p": 12, "U 6d": 5, "the rest": 3}, "states_at_the_fermi_level_per_eV_per_atom_of_its_element": {"Mn 3d": 0.01, "U 6d": 0.066, "U 5f": 1.04, "Se 4p": 0.05}}, "structure": {"cell": {"a": 7.082, "b": 12.234, "c": 8.401, "beta": 106.27}, "sites": [["Rb", "4g", 0, 0.1657, 0], ["Mn", "2c", 0, 0, 0.5], ["U", "4h", 0, 0.3335, 0.5], ["Se", "4i", 0.2628, 0, 0.3108], ["Se", "8j", 0.2285, 0.1642, 0.692]], "relaxed_in": "r²SCAN+rVV10", "starting_structure": "a calculated one from the Alexandria database"}, "ground_state": {"method": "r²SCAN+rVV10", "program": "our DFT code", "energy_above_hull_meV_per_atom": 31, "magnetic_order": "ferromagnetic", "kind_of_order_is_decided_in_this_method": false}, "notes_on_the_results": {"notes": ["Part of U 6d lies far down, among the s bands, which pull its lower mark down to −13.0 eV, and can pull its centre too, which comes out at −4.62 eV, so neither is given as a value.", "Within 1.5 eV of the Fermi level the density of states, per eV and atom and averaged over about 0.1 eV, is highest (2.91) at the upper end of that range. Unaveraged, it is under 0.002, as in a gap or a very light band, from about −1.52 to −1.27 eV.", "The remaining notes are on the crystal's structure and ground state.", "The magnetic order is undecided, since the lowest states are too close to rank with confidence."]}, "run_times": {"this_property": ["Our DFT code, r²SCAN+rVV10 single point with density of states (11 atoms, 180 k-points, 968-point k-mesh for the density of states, spin-polarised): 6.3 min on 16 vCPUs (Intel Xeon)."]}}